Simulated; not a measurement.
{"formula": "ZrPd2Cu", "space_group": "Pmmn", "property": "relaxed structure and formation energy", "method": {"name": "r²SCAN", "program": "dft", "known_error": "On alloys and other crystals with few anions or none in our tests, it missed measured formation enthalpies by 0.05 eV per atom and volumes by 1.5% on average. Its competing phases and elements may have used any of our builds. Put on one zero, their energies agreed within 0.13 meV per atom in nine of ten, but about one magnetic run in fifty ended in another state."}, "notes": ["A learned potential took the relaxation's first steps, and DFT finished it. No distortion of lower symmetry was looked for, except any that an order of spins or orbitals brings, so the crystal may be unstable against one.", "The hull is built from a list of measured and predicted phases of these elements, in the same method. Most of those were relaxed by a learned potential and then loosely by DFT, which in a few left the potential's cell as it was.", "In our tests the cohesive energies of 22 transition metals missed by 0.4 eV per atom on average, and a compound carries its elements' errors in proportion.", "The states at the Fermi level are averaged over about 0.1 eV.", "The formation energy is relative to ω-Zr (lower in r²SCAN than its usual form), fcc Pd (ferromagnetic in r²SCAN, unlike the real metal; the moments lower that metal by about 10 meV per Pd atom) and fcc Cu."], "structure": {"origin_choice": 2, "cell": {"a": 4.591, "b": 5.566, "c": 4.865}, "sites": [["Zr", "2a", 0.25, 0.25, 0.1551], ["Pd", "4e", 0.25, 0.5001, 0.6726], ["Cu", "2b", 0.25, 0.75, 0.1902]], "relaxed_in": "r²SCAN", "before_relaxation": {"source": "a calculated one from the Alexandria database", "space_group": "Pmmn", "origin_choice": 2, "cell": {"a": 4.63, "b": 5.626, "c": 4.921}, "sites": [["Zr", "2a", 0.25, 0.25, 0.1568], ["Pd", "4e", 0.25, 0.5, 0.6732], ["Cu", "2b", 0.25, 0.75, 0.1883]]}}, "values": {"formation_energy_eV_per_atom": -0.615, "energy_above_hull_meV_per_atom": 24, "cohesive_energy_eV_per_atom": 5.06, "band_gap_eV": 0.0, "states_at_fermi_level_per_eV_per_atom": 0.37, "unenhanced_sommerfeld_coefficient_mJ_per_K2_per_mol_of_atoms": 0.88, "density_g_per_cm3": 9.82, "volume_Å3_per_atom": 15.54, "magnetic_order": "none", "dimensions_of_bonding": 3, "is_polar": false, "nearest_neighbours_Å": {"Pd–Cu": 2.73, "Zr–Pd": 2.73}, "neighbours": {"Zr": "8 Pd (2 at 2.73, 4 at 2.81 and 2 at 2.88 Å) and 4 Cu (2 at 2.79 and 2 at 2.84 Å) [anticuboctahedron]", "Pd": "4 Cu (1 at 2.73, 2 at 2.77 and 1 at 2.88 Å), 4 Zr (1 at 2.73, 2 at 2.81 and 1 at 2.88 Å) and 4 Pd (2 at 2.78 and 2 at 2.84 Å) [anticuboctahedron]", "Cu": "8 Pd (2 at 2.73, 4 at 2.77 and 2 at 2.88 Å) and 4 Zr (2 at 2.79 and 2 at 2.84 Å) [anticuboctahedron]"}, "shortest_distances_of_other_pairs_Å": {"Zr–Zr": 3.91}, "lowest_mixture_of_other_formulas": [{"formula": "ZrPd3", "space_group": "P6_3/mmc", "share_of_atoms": 0.432, "formation_energy_eV_per_atom": -0.847, "structure_is_from": "the Materials Project"}, {"formula": "ZrPdCu4", "space_group": "F-43m", "share_of_atoms": 0.375, "formation_energy_eV_per_atom": -0.342, "structure_is_from": "OQMD"}, {"formula": "Zr7Pd10", "space_group": "Cmce", "share_of_atoms": 0.193, "formation_energy_eV_per_atom": -0.75, "structure_is_by_analogy": true}], "energy_above_that_mixture_meV_per_atom": 24}, "notes_on_the_results": {"notes": ["Another structure of this formula, one from OQMD in space group I4/mmm, is level with the crystal, and has nearly the same volume.", "No lower state came from starting with parallel or opposed spins."]}, "run_times": {"relaxation_and_ground_state": ["The learned potential PET-MAD, first guess at the structure, which DFT may not use (8 atoms): 15 s on 4 vCPUs (AMD EPYC).", "r²SCAN single point, 7 runs (8 atoms): from 8 s (256 k-points, light settings) to 28 s (256 k-points, spin-polarised, light settings) on 4 vCPUs, summing to 1.9 min.", "r²SCAN single point, 4 runs (16 atoms, 128 k-points, spin-polarised, light settings): 11 to 16 s each on 16 vCPUs, summing to 55 s.", "r²SCAN relaxation, 2 runs (8 atoms): 7 s (300 k-points, 5 steps) and 30 s (756 k-points, 4 steps) on 16 vCPUs.", "r²SCAN single point with band energies (8 atoms, 360 k-points, bands at 308 k-points): 7 s on 16 vCPUs (AMD EPYC).", "Together these used 35 vCPU-minutes."]}}